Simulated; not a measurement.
{"formula": "Rb3NaPb4", "space_group": "Cmcm", "property": "band gap", "method": {"name": "HSE06, without phonons or spin–orbit coupling, but for the values that name the coupling", "program": "dft", "known_error": "In our tests on 27 semiconductors to which it gave under 1 eV, HSE06 missed the measured gap by 0.2 eV on average."}, "notes": ["HSE06's band edges were sought on its k-mesh, at points where the ground state's bands lie at or near their edges, and where its own levels pointed to a narrower gap. So a place that symmetry doesn't fix is usually taken from those bands, and is only rough.", "The change that spin–orbit coupling makes to the gap is from HSE06 made self-consistent with it.", "In our tests on 16 gaps under 4 eV, HSE06 with the coupling was 0.2 eV narrower than measured on average, and it can be 1 eV narrower in an ionic crystal.", "Coordinates of k are in the reciprocal axes of the conventional cell."], "structure": {"cell": {"a": 7.175, "b": 17.062, "c": 10.951}, "sites": [["Rb", "4c", 0, 0.2373, 0.25], ["Rb", "8f", 0, 0.389, 0.552], ["Na", "4a", 0, 0, 0], ["Pb", "8f", 0, 0.1761, 0.6105], ["Pb", "8g", 0.2279, 0.9508, 0.25]], "relaxed_in": "r²SCAN", "starting_structure": "a calculated one, made by putting other elements into a structure from the Materials Project or the Crystallography Open Database and relaxing it with the learned potential PET-OMat"}, "values": {"band_gap_eV": 0.5, "gap_type": "indirect", "valence_top_at": "near k = (0.49, 0, 0)", "conduction_bottom_at": "near k = (0, 1, 0.42)", "least_direct_gap_eV": 0.78, "least_direct_gap_at": "zone-boundary point k = (0.5, 0.5, 0)", "band_gap_with_spin_orbit_eV": 0.58, "least_direct_gap_with_spin_orbit_eV": 0.76}, "ground_state": {"method": "r²SCAN", "program": "dft", "energy_above_hull_meV_per_atom": 0, "band_gap_eV": 0.52, "band_gap_with_spin_orbit_eV": 0.58, "magnetic_order": "none"}, "run_times": {"this_property": ["HSE06 single point with band energies (16 atoms, 18 k-points, bands at 9 k-points): 26 s on 32 vCPUs (Intel Xeon).", "HSE06 single point with band energies (16 atoms, 6 k-points, bands at 3 k-points): 11 s on 16 vCPUs (AMD EPYC).", "HSE06+SOC single point with band energies (16 atoms, 6 k-points, bands at 3 k-points): 59 s on 32 vCPUs (Intel Xeon).", "Together these used 48 vCPU-minutes."]}}